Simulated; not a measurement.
{"molecule": "LaCp3", "what": "The cross section and rate for the ionisation of tris(cyclopentadienyl)lanthanum by electrons, with its polarisability, in the gas", "formula": "C15H15La", "ligands": {"Cp": "cyclopentadienyl"}, "about": "Each species is calculated as one molecule in vacuum, in its lowest form found. Molecules are chosen to fill series, and some have never been made.", "series": ["The ions of MCp3, in the gas", "The ions of LaCp2X, in the gas", "The ions of LaX3, in the gas", "The ions of LaCpₙ, in the gas", "The ions of LaCp₃₋ₙHₙ, in the gas", "The ions of LaCp₃₋ₙ(SiH3)ₙ, in the gas", "The ions of LaCp₃₋ₙBrₙ, in the gas", "The ions of LaCp₃₋ₙ(SH)ₙ, in the gas"], "method": {"structure": "The lowest form found of the neutral, a singlet, from starts that the learned potential OrbMol-v2 proposed. It was relaxed in ωB97X-D3(BJ), in PySCF.", "cross_section": "The binary-encounter-Bethe (BEB) model of Kim and Rudd (Phys. Rev. A 50, 3954), a formula with no fitted constant, on the binding and kinetic energies of Hartree–Fock orbitals from PySCF 2.15.1. Those are in def2-TZVP. The level with the largest share (100%) of the orbital that ωB97X-D3(BJ)'s ion lacks is moved to ωB97M-V's vertical ionisation energy, as is any that lies above that, and the others keep Hartree–Fock's energies, which are often too deep. The rates depend strongly on those levels, so they're rougher than the peak. It's the total over all the ions that a collision gives, but leaves out excitation followed by autoionisation. Orbitals of like energies are listed together. Atoms beyond Ne have that basis uncontracted, and SBKJC core potentials, after Huo and Kim (Chem. Phys. Lett. 319, 576). Ionisation from those cores is left out.", "on_G₀W₀'s_levels": "The same sum, on ωB97X-D3(BJ)'s orbitals in that basis, with their binding energies from PySCF's G₀W₀ (density-fitted, by analytic continuation), and with no level moved. Each estimates a band of the photoelectron spectrum, without spin–orbit coupling, though beyond about 20 eV a real band often breaks up into satellites. Levels that DFT puts deeper than 40 eV only keep DFT's energies, and are marked so. A level's make-up is Löwdin's, in the free atoms' orbitals.", "dipole_and_polarisability": "ωB97M-V without its VV10 term, in PySCF, with all electrons in x2c-TZVPPall and diffuse functions. The polarisability is the electronic part alone, from the dipole in small static fields."}, "checks_against_measurements": ["On 1 measured peak cross section of a transition metal's compound, BEB on Hartree–Fock's levels is off by 0.30 Å² (2.0%), but that is too few to judge. BEB on G₀W₀'s levels is off by 9.7%.", "The rates, and the cross sections away from the peak, aren't checked.", "On 23 measured first photoelectron bands of transition metals' compounds (mostly closed shells), G₀W₀ is off by a mean of 0.25 eV (2.6%) and at most 0.7 eV, which passes the limit of 5% that was set beforehand. Their deeper levels aren't checked.", "On 16 measured polarisabilities (of hydrides, halides, three metallocenes and OsO4), ωB97M-V is off by a mean of 0.31 Å³ (3.6%), which passes the limit of 6% that was set beforehand, as do its trends. It had no case like this one, so this counts as unchecked."], "doubts": ["Some of these results are doubtful; see the notes after them."], "vertical_ionisation_energy_eV": {"ωB97M-V": 7.68, "PBE0-D3(BJ)": 7.24, "r²SCAN-D4": 7.07, "B2GP-PLYP-D3(BJ)": 7.33}, "Hartree–Fock_orbitals_[binding_eV,kinetic_eV,electrons]": [[7.6, 31.5, 2, "moved to the ionisation energy"], [8.3, 28.4, 2], [8.8, 27.2, 4], [9.0, 27.3, 4], [13.4, 27.2, 4], [14.1, 36.6, 12], [14.6, 23.8, 2], [14.8, 34.1, 12], [19.0, 25.9, 6], [19.9, 35.2, 12], [25.7, 40.1, 12], [27.1, 28.9, 4], [27.6, 25.7, 2], [31.8, 36.1, 6], [47.9, 16.9, 2], [305.4, 435.9, 30]], "BEB_cross_section_Å²": {"8 eV": 0.0785, "10 eV": 1.83, "12 eV": 4.28, "15 eV": 7.89, "20 eV": 15.4, "30 eV": 26.5, "50 eV": 35.8, "70 eV": 37.7, "100 eV": 36.4, "200 eV": 28.6, "500 eV": 16.7, "1000 eV": 10.1}, "its_peak": {"eV": 72, "Å²": 37.7}, "BEB_rate_coefficient_for_Maxwellian_electrons_m³_per_s": {"kT = 2 eV": {"value": 2.1e-15, "with_the_methods'_highest_and_lowest_ionisation_energies": [2.1e-15, 2.4e-15]}, "kT = 3 eV": {"value": 1.2e-14, "with_the_methods'_highest_and_lowest_ionisation_energies": [1.2e-14, 1.4e-14]}, "kT = 5 eV": {"value": 6.4e-14, "with_the_methods'_highest_and_lowest_ionisation_energies": [6.4e-14, 6.7e-14]}, "kT = 10 eV": {"value": 2.8e-13, "with_the_methods'_highest_and_lowest_ionisation_energies": [2.8e-13, 2.9e-13]}}, "on_G₀W₀'s_levels": {"G₀W₀_levels_[binding_eV,kinetic_eV,electrons,make-up]": [[7.5, 33.5, 2, "98% C 2p"], [8.2, 30.2, 2, "96% C 2p"], [8.7, 28.8, 8, "86% C 2p"], [12.1, 29.3, 4, "87% C 2p"], [12.8, 36.9, 12, "78% C 2p"], [13.0, 24.6, 2, "88% C 2p"], [13.4, 34.9, 12, "70% C 2p, 26% H 1s"], [17.1, 26.5, 6, "57% C 2p, 30% H 1s"], [17.7, 35.9, 12, "49% C 2p, 24% C 2s"], [22.0, 41.7, 12, "53% C 2s, 29% C 2p"], [24.1, 30.4, 4, "70% La 5p"], [25.0, 24.1, 2, "91% La 5p"], [26.5, 38.6, 2, "62% C 2s, 22% C 2p"], [27.0, 32.5, 4, "50% C 2s, 23% C 2p"], [43.4, 17.2, 2, "94% La 5s", "DFT's"], [279.4, 435.4, 30, "99% C 1s", "DFT's"]], "BEB_cross_section_Å²": {"8 eV": 0.114, "10 eV": 2.08, "12 eV": 4.54, "15 eV": 9.74, "20 eV": 18.7, "30 eV": 31.5, "50 eV": 41.4, "70 eV": 43.1, "100 eV": 41.3, "200 eV": 32.1, "500 eV": 18.6, "1000 eV": 11.2}, "its_peak": {"eV": 69, "Å²": 43.1}, "BEB_rate_coefficient_for_Maxwellian_electrons_m³_per_s": {"kT = 2 eV": 2.4e-15, "kT = 3 eV": 1.5e-14, "kT = 5 eV": 7.5e-14, "kT = 10 eV": 3.4e-13}, "agreement": "Its first level, at 7.54 eV, is 2% below ωB97M-V's vertical ionisation energy. Its peak is 14% above that on Hartree–Fock's levels, and its rate at kT = 3 eV is 17% above theirs."}, "in_ωB97M-V": {"dipole_moment_D": 0.0, "mean_polarisability_Å³": 29.3}, "atoms_in_ωB97X-D3(BJ)_Å": "La 0.000 0.000 0.000; C -1.678 0.920 -2.040; C -0.966 -0.152 -2.621; C 0.390 0.249 -2.765; C 0.507 1.575 -2.287; C -0.764 1.987 -1.823; H -2.745 0.935 -1.812; H -1.385 -1.115 -2.919; H 1.191 -0.344 -3.213; H 1.418 2.174 -2.275; H -1.010 2.971 -1.416; C 2.579 -0.344 1.045; C 2.681 0.780 0.180; C 1.959 1.845 0.763; C 1.409 1.383 1.990; C 1.808 0.037 2.168; H 3.054 -1.316 0.894; H 3.233 0.817 -0.760; H 1.853 2.850 0.351; H 0.825 1.978 2.695; H 1.562 -0.596 3.021; C -1.228 -2.502 0.299; C -2.314 -1.614 0.118; C -2.386 -0.773 1.254; C -1.356 -1.161 2.154; C -0.642 -2.228 1.565; H -0.926 -3.294 -0.391; H -2.978 -1.581 -0.746; H -3.134 0.004 1.430; H -1.162 -0.721 3.133; H 0.202 -2.758 2.009", "notes_on_the_results": {"doubts": ["ωB97M-V lies 0.35 eV outside the other functionals' range for the vertical ionisation energy, so the main value is unsure. In smaller compounds of transition metals where it did so, CCSD(T) usually lay towards the others."]}, "run_times": ["ωB97X-D3(BJ) relaxations of a neutral species, with its vibrations, and its single points in four functionals and with spin–orbit coupling, and its ions at that structure, its Hartree–Fock orbitals and its dipole in small fields, in PySCF (31 atoms): 1,729 s on 32 vCPUs (AMD EPYC).", "ωB97X-D3(BJ) single points of a neutral and its cation, with the neutral's Hartree–Fock orbitals and G0W0 levels, in PySCF (31 atoms): 801 s on 32 vCPUs (AMD EPYC)."]}